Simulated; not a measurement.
{"step": "SiH3OCH(CH2N(CH3)2)(CH3)* → dmap* + SiH3*", "abbreviations": {"dmap": "1-dimethylamino-2-propoxide, C5H12NO"}, "face": "δ-Ni₂Si(100)", "about": "Part of a network of reactions for the thermal atomic layer deposition of Ni2Si on itself. The slab was cut from the crystal at rev-vdW-DF2's lattice (a = 5.016, b = 3.715, c = 7.040 Å), and is 6.9 Å thick, with its lowest 44% of atoms held and Ni outermost. In rev-vdW-DF2 it had the lowest surface energy, by only 1 to 3%, of 57 endings of 9 low-index faces that aren't polar, each in its smallest cell, at chemical potentials midway between those of the film's equilibria with its two neighbouring solids. In rev-vdW-DF2's tests of this slab with Cl, CO and an adatom, a finer k-mesh than the energies' moved an energy of adsorption by up to 0.007 eV (0.5%), a wider cell (where the site was the same) by 0.009 eV (0.7%), and more held layers by 0.07 eV (5.0%), where the percentages are of those energies' mean size. The film is taken to be this form of the crystal, though it may grow in another, or be amorphous.", "method": "Plane-wave PAW DFT in our DFT code. rev-vdW-DF2 made the structures and vibrations, from starts that learned potentials proposed, and r²SCAN+rVV10, optB88-vdW and RPBE are single points on those structures. optB88-vdW is close kin to rev-vdW-DF2, so their agreement shows little, and RPBE has no dispersion, so it binds large fragments too weakly. A star marks what is adsorbed. Each fragment is alone in its cell on a clean face, where a film that grows is crowded and rough. Energies are electronic, with no zero-point energy unless they say so. The slab is Ni48Si24, with its lowest 32 atoms held, in a cell of 1.05 nm² by 25 Å, with a dipole correction. Its k-mesh is 2×2 shifted for structures and 3×3 for energies, which are extrapolated from a Gaussian smearing of 0.2 eV. Each energy had a search for lower electronic states. rev-vdW-DF2's also tested for a magnet, and the other methods have spin only where it found one. Wavenumbers are with the slab held still, so by the reduced mass the stretch of a bond to one of its atoms is too low, by up to about half where that atom is much the lighter. Reactants and products are each at their lowest found, and apart, from runs that aren't among those timed here. For a metal complex that any cycle doses, a whole silane, H2, O2, O3 and N2O, that is only among the forms in which it lands from the gas. Free molecules and solids were relaxed in rev-vdW-DF2 too, in cells and meshes of their own, and each method has one cutoff for them and the slab. Atoms count as bonded within 1.22 times the sum of their covalent radii plus 0.1 Å, and hollows of different stacking aren't told apart.", "search": "The learned potential PET-MAD began 18 scans and 40 guesses with the bonds half made, and refined the lowest, which it also tried at 24 other places. Another learned potential climbed from 32 copies of the lowest tops. DFT tried 3 of the lowest paths, and a lower one may exist. Moves between sites and conformers are taken to be faster than the step. One calculator jumped between all these structures, which is the likely cause of any warning on its trajectory's energy.", "known_errors": ["Against 15 barriers of small molecules on Ru, Rh, Ir and NiAl, derived from measurements (three are those of functionals that match molecular beams, one of them RPBE), the mean absolute error was 0.41 eV (46% of the mean size) in rev-vdW-DF2, 0.50 (55%) in r²SCAN+rVV10, 0.35 (39%) in optB88-vdW and 0.16 (18%) in RPBE. On average rev-vdW-DF2 put the 7 from the gas 0.56 eV (77%) too low, the 5 splittings on the surface 0.29 eV (31%) too low and the 3 recombinations 0.28 eV (22%) too high. In rev-vdW-DF2, 29 differences between them of over 0.2 eV (0.87 on average) were 58% off, and 86% had the right sign. So rev-vdW-DF2 missed our pass mark (0.2 eV and 25%, with differences under 50% off and 85% right in sign). RPBE met it. Trends between faces are barely tested. No measured case had a halogen, a precursor or a large ligand, or was on Mo or a silicide.", "A random 162 steps were searched again on PET-MAD alone, about three times as hard and from another seed. In rev-vdW-DF2 its top was over 0.1 eV lower (about 14% of a typical barrier) in 24, and that much higher in 11. Only 10 of the lower ones were converged saddles that lead to the products, and those were at most 0.5 eV lower.", "As a test of the program alone, VASP made r²SCAN+rVV10 single points on the same structures for 1099 steps of smaller fragments without spin. Its barriers differed from our DFT code's by a mean 0.004 eV (0.6% of their mean size), and by at most 0.03."], "outcome": "The top is a saddle that was converged on DFT's forces, with a negative curvature along its mode. DFT relaxations from its two sides gave the structures before and after it. Those could stop at 0.05 eV/Å, so either may be a shelf and no true minimum.", "top_above_the_reactants_eV": {"rev-vdW-DF2": 1.5, "r²SCAN+rVV10": 1.53, "optB88-vdW": 1.6, "RPBE": 1.78, "range": "0.28 eV, 17% of their mean size (0.10 eV without RPBE)"}, "top_above_the_free_molecule_eV": {"rev-vdW-DF2": -1.59, "r²SCAN+rVV10": -2.0, "optB88-vdW": -1.43, "RPBE": 0.3, "range": "2.30 eV, 173% of their mean size (0.57 eV without RPBE)", "signs": "differ, but only by RPBE's"}, "reaction_energy_eV": {"rev-vdW-DF2": -0.01, "r²SCAN+rVV10": -0.14, "optB88-vdW": 0.12, "RPBE": 0.16, "range": "0.30 eV, 279% of their mean size (0.26 eV without RPBE)", "signs": "differ"}, "rates": {"about": "By transition-state theory, at kT/h over the highest in free energy of the top and the two sides, with no tunnelling, diffusion or count of equivalent paths. Where two fragments meet, a constant is per site, and is to be multiplied by both coverages. The adsorbate's atoms vibrate harmonically on a rigid slab, with imaginary modes and those under 50 cm⁻¹ raised to that, which understates the entropy of what is loosely bound.", "°C": [200, 300, 400], "forward": {"rev-vdW-DF2_zero_point_change_to_the_top_eV": -0.06, "rev-vdW-DF2_prefactor_over_the_top_at_300_°C_per_s": "3.0e+12", "log10_rate_constant_per_s": {"rev-vdW-DF2": [-2.9, -0.2, 1.7], "r²SCAN+rVV10": [-3.2, -0.5, 1.5], "optB88-vdW": [-4.0, -1.1, 0.9], "RPBE": [-5.9, -2.7, -0.4], "range": [3.0, 2.5, 2.1], "range_without_RPBE": [1.1, 0.9, 0.8]}}, "backward": {"rev-vdW-DF2_zero_point_change_to_the_top_eV": -0.05, "rev-vdW-DF2_prefactor_over_the_top_at_300_°C_per_s": "6.6e+12", "log10_rate_constant_per_s": {"rev-vdW-DF2": [-2.7, 0.0, 2.0], "r²SCAN+rVV10": [-4.5, -1.4, 0.7], "optB88-vdW": [-2.4, 0.3, 2.2], "RPBE": [-3.9, -1.0, 1.1], "range": [2.1, 1.7, 1.5], "range_without_RPBE": [2.1, 1.7, 1.5]}}, "from_the_gas": {"about": "Of an ideal gas that is trapped at every collision, and then either leaves or takes this step, on 15 sites a nm².", "collisions_per_site_and_s_at_10_Pa": [7000.0, 6400.0, 5900.0], "log10_chance_per_collision": {"rev-vdW-DF2": [0.0, 0.0, 0.0], "r²SCAN+rVV10": [0.0, 0.0, 0.0], "optB88-vdW": [0.0, 0.0, 0.0], "RPBE": [-10.0, -9.5, -9.0], "range": [10.0, 9.5, 9.0], "range_without_RPBE": [0.0, 0.0, 0.0]}}}, "in_rev-vdW-DF2": {"apart": {"SiH3OCH(CH2N(CH3)2)(CH3)*": "N to 1 Ni; Si to 2 Ni; H to 1 Ni (×2)", "dmap*": "O to 1 Ni and 1 Si; N to 1 Ni", "SiH3*": "Si to 3 Ni; H to 1 Ni (×2)"}, "along_the_path": {"before": {"eV_against_the_top_on_the_structures_mesh": -0.93, "parting_O19–Si20_Å": 1.68, "bonded": "N to 1 Ni; Si to 2 Ni; H to 1 Ni (×2)"}, "top": {"eV_against_the_top_on_the_structures_mesh": 0.0, "parting_O19–Si20_Å": 2.56, "bonded": "N to 1 Ni; O to 1 Si; Si to 3 Ni and 1 Si; H to 1 Ni (×2)"}, "after": {"eV_against_the_top_on_the_structures_mesh": -0.31, "parting_O19–Si20_Å": 3.33, "bonded": "N to 1 Ni; O to 1 Ni and 1 Si; Si to 3 Ni and 1 Si; H to 1 Ni (×2)"}}, "at_the_top": {"bonds_to_the_slab_Å": {"N10–Ni(s)": [2.18], "O19–Si(s)": [1.74], "Si20–Ni(s)": [2.21, 2.23, 2.49], "Si20–Si(s)": [2.9], "H22–Ni(s)": [1.59], "H23–Ni(s)": [1.6]}, "own_bonds_Å": {"C1–C5": 1.53, "C5–C7": 1.54, "C7–N10": 1.5, "N10–C11": 1.48, "N10–C15": 1.49, "C5–O19": 1.42, "Si20–H21": 1.49, "Si20–H22": 1.7, "Si20–H23": 1.71}, "bader_charge_e": -0.55, "bader_charges_e": {"C1": 0.01, "C5": 0.53, "C7": 0.27, "N10": -0.91, "C11": 0.29, "C15": 0.27, "O19": -1.33, "Si20": 1.73}, "work_function_eV": {"clean": 4.95, "with_it": 3.7}, "d_band_centre_of_the_bonded_atoms_when_clean_eV": -1.55, "largest_move_of_a_slab_atom_Å": 0.59, "wavenumbers_cm-1": "124i 65 95 113 118 156 175 182 224 231 261 287 290 305 321 391 403 404 440 477 480 485 514 653 772 805 862 887 923 967 988 1052 1054 1063 1074 1089 1116 1141 1159 1201 1273 1292 1339 1344 1354 1366 1392 1403 1416 1429 1431 1438 1440 1453 1539 1561 2123 2734 2844 2864 2871 2880 2890 2933 3002 3002 3018 3028 3066", "structure_Å": "C1 0.00 0.00 2.68; H2 -0.27 -0.35 3.69; H3 -0.22 -0.80 1.95; H4 1.08 0.19 2.66; C5 -0.75 1.28 2.32; H6 -0.53 2.04 3.10; C7 -2.26 1.00 2.35; H8 -2.49 0.14 1.69; H9 -2.49 0.69 3.39; N10 -3.25 2.08 1.99; C11 -2.99 3.33 2.75; H12 -3.78 4.05 2.53; H13 -2.03 3.76 2.45; H14 -2.97 3.12 3.84; C15 -4.57 1.57 2.42; H16 -4.80 0.61 1.90; H17 -4.57 1.33 3.51; H18 -5.35 2.32 2.23; O19 -0.30 1.84 1.10; Si20 0.46 4.29 1.18; H21 -0.02 3.86 2.53; H22 2.11 4.08 1.52; H23 0.26 5.97 1.46; Ni(s) -3.55 2.59 -0.11; Si(s) 0.57 1.75 -0.40; Ni(s) 0.09 3.87 -1.25; Si(s) 1.72 5.61 -1.07; Ni(s) -0.48 5.93 0.04; Ni(s) 2.20 3.51 0.04"}}, "doubts": ["Some of these results are doubtful; see the notes after them."], "notes_on_the_results": {"doubts": ["On PET-MAD the molecule broke as it landed in 22 of 112 tries, so it probably also has a faster way to split than this one."]}, "run_times": ["a search for a fragment's poses with the learned potential PET-MAD (95 atoms): 1,350 s on 16 vCPUs (AMD EPYC).", "a search for a step's saddles with the learned potential PET-MAD (95 atoms): 1,296 s on 16 vCPUs (Intel Xeon).", "rev-vdW-DF2 search for a saddle and its ends in our DFT code, with the learned potential PET-MAD choosing the steps, 2 runs (95 atoms): 486 to 1,106 s each on 16 vCPUs (AMD EPYC).", "rev-vdW-DF2 relaxation of a slab in our DFT code (72 atoms): 23 s on 16 vCPUs (AMD EPYC).", "rev-vdW-DF2 single point on a slab in our DFT code, with a search for lower electronic states, 3 runs (72 to 95 atoms): 17 to 295 s each on 16 vCPUs (AMD EPYC).", "r²SCAN+rVV10 single point on a slab in our DFT code, with a search for lower electronic states, 2 runs (72 to 95 atoms): 100 to 133 s each on 16 vCPUs (AMD EPYC).", "optB88-vdW single point on a slab in our DFT code, with a search for lower electronic states, 2 runs (72 to 95 atoms): 37 to 89 s each on 16 vCPUs (AMD EPYC, Intel Xeon).", "RPBE single point on a slab in our DFT code, with a search for lower electronic states, 2 runs (72 to 95 atoms): 30 to 32 s each on 16 vCPUs (AMD EPYC).", "searches for saddles and their ends with a learned potential, and not DFT (95 atoms): 11 s on one shared H100.", "rev-vdW-DF2 force constants of an adsorbate by finite differences in our DFT code, 4 runs (95 atoms): 328 to 659 s each on 16 vCPUs (AMD EPYC, Intel Xeon)."]}